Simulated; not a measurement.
{"material": "amorphous Ga₀.₉Zr₀.₁O₁.₅₅ on monolayer WS₂", "family": "amorphous insulators on monolayer channels", "design": {"channel": "WS2", "host": "Ga", "guest": "Zr", "share": 0.1, "nitrogen": 0}, "what": "one cell of amorphous Ga₀.₉Zr₀.₁O₁.₅₅", "formula": "Ga42Zr5O73", "method": "Quenched from the melt with the learned potential PET-MAD, which also gave the vibrations, and relaxed with its cell in r²SCAN (our DFT code). The gap with vibrations is from one snapshot, so its difference from the gap at rest is noisy. A gap is at Γ. It passes over one filled level for every 20 anions, and up to as many empty ones that are spread over fewer than ten atoms. The optical permittivity is from r²SCAN in VASP.", "check_against_measurements": {"summary": "This method failed its check, against 20 barriers for holes by photoemission on MoS₂ and WS₂ of one or more layers. A change of insulator was 1.31 eV off (root mean square), where 0.5 was allowed and predicting no change gives 1.28. The values were 1.0 eV off, and the worst, one each of TiO₂ and ZnO, 2.5 eV. Three changes of channel on silica were 0.95 eV off, against 0.57. Six conduction edges by internal photoemission were from 0.4 eV too low to 1.4 eV too high. These figures are from before hydrogen was tethered to the anions in the melt. The channel's gap, which the barrier for electrons subtracts, is unchecked, as are the density, the permittivity and the bonds.", "properties": {}}, "caveats": ["By our own rule, a cell is partly crystallised if its cations' strongest Bragg peak is over half a perfect crystal's. Glassy ones have 0.15 to 0.4 of it, and some lie between.", "The hybrid's gaps of these glasses can miss those of real films by about 2 eV either way. Silica's is 9.9 eV against a measured 8.9 (Afanas'ev and Stesmans, 2000)."], "quench_ps": 15.0, "partly_crystallised": false, "density_g_cm3": 5.077, "optical_permittivity_zz": 3.548, "gap_ev": {"r2scan": 3.016, "hse06": 4.149, "dielectric_dependent_pbe0": 5.207, "dielectric_dependent_pbe0_with_vibrations": 5.09}, "cations": {"Ga": {"anions_around": 4.548, "median_bond_angstrom": 1.888}, "Zr": {"anions_around": 6.4, "median_bond_angstrom": 2.152}}, "largest_force_left_ev_angstrom": 0.036, "structure_from_learned_potential": {"lattice_angstrom": [[11.423, 0.0, 0.0], [0.0, 11.423, 0.0], [0.0, 0.0, 11.423]], "sites_fractional": [["O", 0.9178, 0.2577, 0.891], ["Ga", 0.3879, 0.3206, 0.3312], ["O", 0.2085, 0.2064, 0.9145], ["O", 0.8047, 0.8157, 0.0623], ["Ga", 0.9972, 0.133, 0.4909], ["O", 0.2454, 0.4713, 0.8221], ["Ga", 0.5641, 0.7007, 0.2347], ["O", 0.6738, 0.8016, 0.3051], ["O", 0.5365, 0.1733, 0.3423], ["Ga", 0.8844, 0.3528, 0.4712], ["O", 0.0549, 0.6506, 0.9553], ["O", 0.9557, 0.9862, 0.4459], ["O", 0.297, 0.561, 0.0571], ["Zr", 0.7934, 0.939, 0.3566], ["O", 0.5136, 0.1424, 0.0921], ["O", 0.5058, 0.3782, 0.2283], ["O", 0.1975, 0.9311, 0.3396], ["O", 0.9818, 0.2486, 0.3758], ["Ga", 0.8835, 0.4931, 0.2497], ["Ga", 0.4843, 0.2105, 0.7273], ["O", 0.4887, 0.3635, 0.7661], ["O", 0.4197, 0.5916, 0.6222], ["O", 0.544, 0.9135, 0.0117], ["O", 0.0898, 0.5525, 0.5805], ["O", 0.7862, 0.6153, 0.4734], ["Ga", 0.0183, 0.674, 0.7869], ["Ga", 0.2712, 0.6003, 0.2636], ["O", 0.9824, 0.0611, 0.913], ["Ga", 0.9829, 0.5036, 0.9927], ["Ga", 0.0547, 0.8744, 0.3834], ["O", 0.7397, 0.0937, 0.443], ["Ga", 0.5165, 0.0559, 0.231], ["O", 0.913, 0.3549, 0.1616], ["Ga", 0.6983, 0.2052, 0.3314], ["Ga", 0.5896, 0.4521, 0.8601], ["O", 0.4742, 0.5645, 0.8666], ["O", 0.3924, 0.0055, 0.4414], ["Ga", 0.3791, 0.4829, 0.734], ["O", 0.4893, 0.4065, 0.4469], ["Ga", 0.7698, 0.0918, 0.1194], ["O", 0.8303, 0.4558, 0.9574], ["O", 0.5756, 0.1515, 0.608], ["O", 0.0961, 0.2961, 0.6704], ["Ga", 0.1746, 0.6915, 0.5556], ["O", 0.6152, 0.3688, 0.9942], ["Ga", 0.4748, 0.1325, 0.4877], ["O", 0.2827, 0.6514, 0.4316], ["Ga", 0.9794, 0.2185, 0.2191], ["O", 0.652, 0.7023, 0.6359], ["Ga", 0.1874, 0.7078, 0.0415], ["Ga", 0.2557, 0.0836, 0.3832], ["O", 0.4214, 0.9297, 0.2263], ["O", 0.9333, 0.8369, 0.2778], ["O", 0.7245, 0.4885, 0.211], ["O", 0.9365, 0.5908, 0.1347], ["Ga", 0.4925, 0.7347, 0.6449], ["Ga", 0.6129, 0.451, 0.34], ["O", 0.9988, 0.5011, 0.8003], ["O", 0.1672, 0.713, 0.7264], ["O", 0.3305, 0.7752, 0.9962], ["O", 0.8057, 0.0182, 0.7095], ["O", 0.8887, 0.217, 0.5763], ["Ga", 0.5021, 0.3047, 0.0894], ["Ga", 0.2604, 0.1735, 0.0925], ["O", 0.0941, 0.389, 0.0066], ["O", 0.1553, 0.1243, 0.5061], ["O", 0.7307, 0.345, 0.4043], ["Ga", 0.6642, 0.8022, 0.9893], ["Zr", 0.7981, 0.8353, 0.7015], ["O", 0.0968, 0.1789, 0.1163], ["Ga", 0.7555, 0.5738, 0.6318], ["Ga", 0.8408, 0.1154, 0.8415], ["Ga", 0.7584, 0.3818, 0.0876], ["O", 0.0899, 0.8543, 0.0329], ["O", 0.7083, 0.4893, 0.7637], ["O", 0.2891, 0.4539, 0.3309], ["O", 0.4234, 0.8214, 0.7551], ["O", 0.3308, 0.1622, 0.696], ["O", 0.7317, 0.0773, 0.9641], ["O", 0.2876, 0.4148, 0.6043], ["Ga", 0.4282, 0.6429, 0.9976], ["Ga", 0.2712, 0.8419, 0.7199], ["O", 0.6979, 0.8115, 0.8356], ["Ga", 0.7464, 0.1399, 0.61], ["Ga", 0.2471, 0.4219, 0.9769], ["O", 0.3983, 0.7106, 0.248], ["O", 0.5794, 0.6062, 0.3643], ["O", 0.5032, 0.7932, 0.4894], ["Zr", 0.9556, 0.7663, 0.1194], ["O", 0.2019, 0.9595, 0.8066], ["O", 0.3089, 0.0346, 0.0163], ["O", 0.743, 0.2322, 0.756], ["O", 0.8881, 0.6734, 0.6729], ["O", 0.8942, 0.0783, 0.2149], ["O", 0.3068, 0.1774, 0.253], ["O", 0.5711, 0.6851, 0.0697], ["O", 0.152, 0.6883, 0.1983], ["Ga", 0.1279, 0.4477, 0.7005], ["Ga", 0.2315, 0.2477, 0.5966], ["Ga", 0.6635, 0.7293, 0.4571], ["Ga", 0.9505, 0.606, 0.5038], ["O", 0.7599, 0.8614, 0.5149], ["O", 0.3437, 0.2281, 0.4665], ["O", 0.2622, 0.8337, 0.5565], ["O", 0.4708, 0.109, 0.8502], ["O", 0.7145, 0.239, 0.1687], ["O", 0.961, 0.8321, 0.8024], ["O", 0.3452, 0.3149, 0.0511], ["Ga", 0.2961, 0.0896, 0.848], ["Ga", 0.57, 0.0626, 0.9606], ["O", 0.0417, 0.7412, 0.4719], ["O", 0.675, 0.0163, 0.2288], ["Ga", 0.0607, 0.9262, 0.8893], ["Ga", 0.3872, 0.9062, 0.0696], ["Ga", 0.0558, 0.2158, 0.9587], ["Ga", 0.3648, 0.5065, 0.4841], ["Zr", 0.8545, 0.3801, 0.7794], ["Zr", 0.3594, 0.8308, 0.395], ["O", 0.9545, 0.4837, 0.3897], ["O", 0.8616, 0.4433, 0.6069]]}, "structure_after_r2scan": {"lattice_angstrom": [[11.403, -0.021, 0.031], [-0.021, 11.591, 0.077], [0.031, 0.077, 11.266]], "sites_fractional": [["O", 0.9121, 0.2576, 0.9035], ["Ga", 0.3849, 0.3239, 0.3315], ["O", 0.21, 0.2026, 0.9138], ["O", 0.805, 0.8101, 0.0581], ["Ga", 0.9956, 0.1297, 0.4896], ["O", 0.2451, 0.4737, 0.8252], ["Ga", 0.5654, 0.7021, 0.2349], ["O", 0.6767, 0.8004, 0.3024], ["O", 0.5372, 0.1717, 0.3443], ["Ga", 0.8868, 0.3503, 0.4757], ["O", 0.054, 0.6508, 0.9559], ["O", 0.956, 0.9846, 0.446], ["O", 0.2975, 0.5636, 0.0631], ["Zr", 0.793, 0.9403, 0.3536], ["O", 0.5137, 0.1416, 0.0913], ["O", 0.5062, 0.3755, 0.2284], ["O", 0.1967, 0.9336, 0.3388], ["O", 0.9834, 0.248, 0.3762], ["Ga", 0.8835, 0.4892, 0.2522], ["Ga", 0.4833, 0.2144, 0.7286], ["O", 0.4876, 0.3647, 0.7673], ["O", 0.4183, 0.5916, 0.6215], ["O", 0.5435, 0.9128, 0.01], ["O", 0.0905, 0.5545, 0.582], ["O", 0.7919, 0.6159, 0.4714], ["Ga", 0.0173, 0.6743, 0.7866], ["Ga", 0.2727, 0.603, 0.2591], ["O", 0.9865, 0.0641, 0.9008], ["Ga", 0.9857, 0.5025, 0.995], ["Ga", 0.0539, 0.8746, 0.3812], ["O", 0.7404, 0.0927, 0.4435], ["Ga", 0.5153, 0.0566, 0.2339], ["O", 0.912, 0.3545, 0.1632], ["Ga", 0.6975, 0.2084, 0.337], ["Ga", 0.5873, 0.453, 0.8616], ["O", 0.4723, 0.5632, 0.8688], ["O", 0.3903, 0.0068, 0.4437], ["Ga", 0.3781, 0.4822, 0.7341], ["O", 0.487, 0.4088, 0.4479], ["Ga", 0.767, 0.0953, 0.121], ["O", 0.8314, 0.4587, 0.96], ["O", 0.5748, 0.157, 0.6081], ["O", 0.0948, 0.2986, 0.6738], ["Ga", 0.1757, 0.6919, 0.555], ["O", 0.6169, 0.3659, 0.9938], ["Ga", 0.4706, 0.1328, 0.4907], ["O", 0.2838, 0.6526, 0.4298], ["Ga", 0.9795, 0.2189, 0.2182], ["O", 0.6522, 0.697, 0.6317], ["Ga", 0.1859, 0.7133, 0.0391], ["Ga", 0.2539, 0.0835, 0.3833], ["O", 0.4209, 0.9308, 0.2277], ["O", 0.9327, 0.8399, 0.2747], ["O", 0.7247, 0.4852, 0.2125], ["O", 0.9389, 0.5889, 0.1386], ["Ga", 0.4936, 0.7318, 0.6426], ["Ga", 0.6121, 0.4508, 0.3414], ["O", 0.9992, 0.4999, 0.8034], ["O", 0.1675, 0.713, 0.7275], ["O", 0.3308, 0.7762, 0.994], ["O", 0.8017, 0.018, 0.7104], ["O", 0.8898, 0.2132, 0.5773], ["Ga", 0.5025, 0.3013, 0.0895], ["Ga", 0.2603, 0.1723, 0.0896], ["O", 0.0964, 0.3892, 0.0092], ["O", 0.154, 0.1251, 0.5082], ["O", 0.7307, 0.3452, 0.4094], ["Ga", 0.663, 0.8029, 0.9872], ["Zr", 0.7996, 0.8368, 0.6991], ["O", 0.0959, 0.1771, 0.1151], ["Ga", 0.759, 0.573, 0.6329], ["Ga", 0.8406, 0.117, 0.8408], ["Ga", 0.7583, 0.3804, 0.0892], ["O", 0.0872, 0.8539, 0.0285], ["O", 0.7083, 0.4885, 0.7658], ["O", 0.2893, 0.4573, 0.3285], ["O", 0.425, 0.8173, 0.7537], ["O", 0.3305, 0.1655, 0.6952], ["O", 0.7317, 0.0756, 0.9645], ["O", 0.2858, 0.4153, 0.6042], ["Ga", 0.4277, 0.6452, 0.998], ["Ga", 0.2728, 0.8397, 0.7201], ["O", 0.6949, 0.8109, 0.8312], ["Ga", 0.7449, 0.1403, 0.6112], ["Ga", 0.249, 0.4264, 0.983], ["O", 0.4002, 0.7134, 0.2455], ["O", 0.5824, 0.6051, 0.3642], ["O", 0.5036, 0.7934, 0.4857], ["Zr", 0.9545, 0.7623, 0.1184], ["O", 0.2044, 0.9582, 0.8033], ["O", 0.3088, 0.0328, 0.0165], ["O", 0.7453, 0.2331, 0.7569], ["O", 0.8876, 0.6729, 0.6759], ["O", 0.8924, 0.081, 0.216], ["O", 0.3063, 0.1772, 0.2514], ["O", 0.5713, 0.6853, 0.0681], ["O", 0.1525, 0.6933, 0.1983], ["Ga", 0.1278, 0.4482, 0.7027], ["Ga", 0.2288, 0.2498, 0.5965], ["Ga", 0.6671, 0.7269, 0.4555], ["Ga", 0.9543, 0.6044, 0.4999], ["O", 0.7606, 0.8601, 0.5135], ["O", 0.342, 0.2299, 0.4658], ["O", 0.2618, 0.833, 0.555], ["O", 0.4713, 0.107, 0.848], ["O", 0.7127, 0.2389, 0.1717], ["O", 0.9621, 0.8335, 0.7975], ["O", 0.3463, 0.3151, 0.0497], ["Ga", 0.2966, 0.0869, 0.8466], ["Ga", 0.5701, 0.0611, 0.9603], ["O", 0.0433, 0.7399, 0.4684], ["O", 0.6726, 0.0124, 0.2268], ["Ga", 0.0598, 0.9279, 0.8837], ["Ga", 0.387, 0.9053, 0.0696], ["Ga", 0.0566, 0.2151, 0.9556], ["Ga", 0.3635, 0.5087, 0.4827], ["Zr", 0.854, 0.3815, 0.7866], ["Zr", 0.3594, 0.8326, 0.3935], ["O", 0.958, 0.4794, 0.392], ["O", 0.8614, 0.4405, 0.6109]]}, "run_times": ["r²SCAN and HSE06 on the channel in our DFT code, 2 runs (3 to 12 atoms): 22 to 28 s each on 16 vCPUs (AMD EPYC, Intel Xeon).", "melt, quench and vibrations of the glass with PET-MAD, 6 runs (120 atoms): 2,066 to 2,532 s each on 4 vCPUs (AMD EPYC).", "r²SCAN relaxation of the glass in our DFT code, 6 runs (120 atoms): 149 to 357 s each on 16 vCPUs (AMD EPYC, Intel Xeon).", "levels of the glass in our DFT code, once with HSE06 and twice with dielectric-dependent PBE0, 6 runs (120 atoms): 392 to 522 s each on 16 vCPUs (AMD EPYC).", "melt and quench of the film with PET-MAD, 16 runs (142 atoms): 2,165 to 2,818 s each on 4 vCPUs (AMD EPYC).", "relaxation of the sheet on the film with PET-MAD and D3, 16 runs (178 atoms): 409 to 990 s each on 4 vCPUs (AMD EPYC).", "r²SCAN+rVV10 relaxation of the stack in our DFT code, 16 runs (178 atoms): 64 to 151 s each on 16 vCPUs (AMD EPYC, Intel Xeon)."]}